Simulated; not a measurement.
{"formula": "VMnPd4", "space_group": "Pmmm", "property": "Bader charges", "method": {"name": "r²SCAN, with Bader's analysis of the density", "program": "our DFT code", "known_error": "In our tests on over 100 crystals, our DFT code's and VASP's mean charges of an element differed by 0.01 e in the median, and by about 0.3 e at most, in perchlorates, where our DFT code's match a calculation with all the electrons."}, "notes": ["Sites are numbered by element in the order of the structure's list, and are given only where an element's atoms differ by 0.05 e or more.", "A Bader charge is not an oxidation state: in a salt it's usually smaller, and in an alloy it also counts how the atoms share the space.", "Our own script averages the atoms' charges, and gives any maximum of the density on a bond between two like atoms of a non-metal or metalloid to those atoms.", "Electrons between the atoms, as in an electride, count as an atom's unless the density has a maximum there.", "The remaining notes are on the crystal's structure and ground state.", "r²SCAN can give a metal moments that are too large, or that the real one lacks, and can choose the wrong order."], "caution": "The crystal's structure or ground state is in some doubt; see the notes after the results.", "structure": {"cell": {"a": 2.78, "b": 3.794, "c": 8.331}, "sites": [["V", "1a", 0, 0, 0], ["Mn", "1h", 0.5, 0.5, 0.5], ["Pd", "2q", 0, 0, 0.335], ["Pd", "2t", 0.5, 0.5, 0.161]], "relaxed_in": "r²SCAN", "starting_structure": "a calculated one from the Alexandria database"}, "values": {"mean_charges_e": {"V": 1.16, "Mn": 0.86, "Pd": -0.5}, "charges_of_unlike_sites_e": {"Pd1": -0.48, "Pd2": -0.53}, "mean_basin_volumes_Å3": {"V": 10.4, "Mn": 11.2, "Pd": 16.6}}, "ground_state": {"method": "r²SCAN", "program": "our DFT code", "energy_above_hull_meV_per_atom": 33, "magnetic_order": "antiferromagnetic"}, "notes_on_the_results": {"notes": ["The remaining notes are on the crystal's structure and ground state.", "In its magnetic order, a distortion shifts atoms by up to 0.03 Å, which is averaged out in the structure that is given."]}, "run_times": {"this_property": ["Our DFT code, r²SCAN single point with Bader charges (24 atoms, 240 k-points, spin-polarised): 2.6 min on 16 vCPUs (AMD EPYC)."]}}